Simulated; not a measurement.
{"formula": "Hf2AuZn16", "space_group": "R3m", "property": "optical response and colour of a metal", "method": {"name": "r²SCAN", "program": "dft", "known_error": "In our tests on 21 metals, its reflectance near 633 nm missed the measured one by 4 percentage points in the median, but by 19 to 28 in copper, TiN and AuAl₂, and in an earlier test by 38 in VN."}, "notes": ["The spectrum is that of independent particles, without local fields or spin–orbit coupling. The free electrons' damping isn't calculated, but taken as 0.1 eV. The transitions between bands are smeared by 0.1 eV, and their lifetimes, which would smooth peaks and dips, are left out.", "A reflectance is a flat surface's at normal incidence, and the colour is that of its mirror reflection in daylight. They and ε are means over polarisations. The film is free-standing and has that mean ε, and the sunlight is AM1.5G. The sphere is far smaller than the wavelength, and a value for a range is a mean over photon energy. The dip is the lowest clear local minimum from 390 to 750 nm, and its place is only rough.", "The lowest plasmon is taken as the first energy at which ε₁ rises through zero with an ε₂ under 2, or under 5 if that zero is sharp. The strongest peak of energy loss can lie far higher. Over 8 eV ε₁ often grazes zero, so the plasmon can be many eV wide, and another zero could have counted. Its energy hasn't been tested against measurement."], "structure": {"cell": {"a": 8.711, "c": 12.778}, "sites": [["Hf", "3a", 0, 0, 0], ["Hf", "3a", 0, 0, 0.3266], ["Au", "3a", 0, 0, 0.5616], ["Zn", "3a", 0, 0, 0.7697], ["Zn", "9b", 0.1598, 0.8402, 0.1499], ["Zn", "9b", 0.1691, 0.8309, 0.499], ["Zn", "9b", 0.1731, 0.8269, 0.8476], ["Zn", "18c", 0.03, 0.3627, 0.3318]], "relaxed_in": "r²SCAN", "starting_structure": "a calculated one from the Alexandria database"}, "values": {"unscreened_plasma_energy_of_free_electrons_eV": 4.04, "least_unscreened_plasma_energy_over_polarisations_eV": 3.98, "polarisation_of_plasmon_and_onset": "none, as they are those of the mean ε", "lowest_plasmon_eV": 13.22, "interband_onset_eV": null, "reflectance_percent": {"450 nm": 56, "550 nm": 55, "633 nm": 56, "650 nm": 55}, "permittivity_at_633_nm": {"ε1": 5.3, "ε2": 27}, "dip_in_reflectance": {"wavelength_nm": 720, "reflectance_percent": 54}, "interband_ε2": {"0.5 eV": 73, "0.75 eV": 53, "1 eV": 38, "1.25 eV": 29, "1.5 eV": 25, "2 eV": 27, "3 eV": 26, "5 eV": 6.9}, "colour_CIELAB": {"L*": 79, "a*": 1, "b*": -1, "C*": 1}, "sunlight_absorbed_by_an_opaque_piece_percent": 40, "daylight_through_a_10_nm_film_percent": 17, "width_of_hyperbolic_range_eV": 0.0, "absorption_of_a_small_sphere_in_water_um2_per_um3": {"400 to 700 nm": 9.8, "700 to 1350 nm": 4.9}, "mean_interband_ε2_from_800_to_2500_nm": 41}, "ground_state": {"method": "r²SCAN", "program": "dft", "energy_above_hull_meV_per_atom": 16, "magnetic_order": "none"}, "notes_on_the_results": {"notes": ["The free electrons' plasma energy is 4.04 eV (4.0 across c and 4.2 along c). The mean ε₁ first rises through zero at 1.43 eV, but with an ε₂ of 27 that is too damped to count as a plasmon. The lowest zero that is sharp, or has little loss, is the plasmon at 13.22 eV.", "The mean ε₂ of the transitions between bands is already over 1 at 0.3 eV, the lowest energy that is looked at, so no onset is given. A clear window, in which it stays under 1 just above the plasmon, is looked for only where the plasmon lies under 5 eV.", "The absorption of a small sphere of it in water has no strong, clear peak between 0.5 and 5 eV, but rises to 49 μm² per μm³ by 5 eV. The sphere's plasmon needs ε₁ near −3.5 and a small ε₂.", "From 2.78 eV to 3.14 eV, ε₁ is negative for one polarisation and positive for another. But to count as hyperbolic it has to be larger in size than ε₂ in both, and no such range is 0.05 eV wide. Within that stretch it comes nearest at 3.06 eV, where ε is −2.5 + 26i across c and 2.9 + 27i along c."]}, "run_times": {"this_property": ["r²SCAN single point with independent-particle optics (19 atoms, 200 k-points, 229 bands, k·p interpolation between the k-points): 4.3 min on 4 vCPUs (Intel Xeon)."]}}